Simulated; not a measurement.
{"material": "amorphous Zr₁O₁.₄₅N₀.₃₆ on monolayer MoTe₂", "family": "amorphous insulators on monolayer channels", "design": {"channel": "MoTe2", "host": "Zr", "guest": null, "share": 0.5, "nitrogen": 0.2}, "what": "one periodic stack of amorphous Zr₁O₁.₄₅N₀.₃₆ and monolayer MoTe₂, with two interfaces", "formula": "Mo12Zr49H8N18O75Te24", "method": "A stack is periodic, with one perfect trigonal prismatic sheet of 12 formula units between the two faces of a film of the insulator. The film was melted and quenched alone by the learned potential PET-MAD, with every mass set to 25 u, and four hydrogens on each face, which extra anions balance (two H₂O in an oxide). Restraints kept it within 21 Å, the anions apart, and each hydrogen on an anion near its face. That potential, with D3's dispersion, laid the sheet on the film and set the stack's height. Then r²SCAN+rVV10 relaxed its atoms for up to about eight steps at Γ, and r²SCAN at one other k-point lined up the sheet and the film's middle by the potentials at their atoms. The insulator's edges are medians over 6 cells of the glass alone, which PET-MAD quenched and r²SCAN relaxed. They are from PBE0 with 1/ε∞ of exact exchange, in one snapshot of PET-MAD's zero-point and 300 K vibrations. The sheet is cut from the 2H crystal, as r²SCAN+rVV10 relaxes that. Its edges are the free sheet's in HSE06, each moved as spin–orbit coupling moves r²SCAN's. The code is our DFT code, but for the crystal, the spin–orbit shifts and the glass's ε∞, which are VASP's.", "check_against_measurements": {"summary": "This method failed its check, against 20 barriers for holes by photoemission on MoS₂ and WS₂ of one or more layers. A change of insulator was 1.31 eV off (root mean square), where 0.5 was allowed and predicting no change gives 1.28. The values were 1.0 eV off, and the worst, one each of TiO₂ and ZnO, 2.5 eV. Three changes of channel on silica were 0.95 eV off, against 0.57. Six conduction edges by internal photoemission were from 0.4 eV too low to 1.4 eV too high. These figures are from before hydrogen was tethered to the anions in the melt. The channel's gap, which the barrier for electrons subtracts, is unchecked, as are the density, the permittivity and the bonds.", "properties": {}}, "caveats": ["The barriers rest on the dipoles of the film's faces, which the potential and the assumed amount of hydrogen set, and the standard errors leave that out. The potential feels no long-range field, and nothing keeps a film unpolarised. So a stack's barriers are for the film's middle, between faces whose own can differ by 2 eV. An insulator that is grown on a sheet may meet it quite differently, and its screening of the sheet's gap isn't included.", "A stack has a gap if r²SCAN gives it over 0.3 eV at its one k-point. The others are averaged in, and the mean is unsound if they are the majority.", "By our own rule, a cell is partly crystallised if its cations' strongest Bragg peak is over half a perfect crystal's. Glassy ones have 0.15 to 0.4 of it, and some lie between.", "The hybrid's gaps of these glasses can miss those of real films by about 2 eV either way. Silica's is 9.9 eV against a measured 8.9 (Afanas'ev and Stesmans, 2000).", "The quick quench leaves defects in some films, such as molecules of water, or silicon with under four anions."], "this_stack": {"electron_barrier_ev": 1.405, "hole_barrier_ev": 1.361, "r2scan_gap_at_one_k_point_ev": 1.519}, "mean_of_all_stacks": {"electron_barrier_ev": 1.17, "hole_barrier_ev": 1.595, "percent_with_a_gap": 100.0}, "partly_crystallised": false, "strongest_bragg_peak_of_the_cations": 0.268, "closest_pair_across_without_hydrogen": {"atoms": "Te–O", "angstrom": 3.18}, "hydrogens_on_no_anion": 0, "oxygens_with_two_or_more_hydrogens": 0, "quench_ps": 14.1, "structure_from_learned_potential": {"lattice_angstrom": [[12.271, 0.0, 0.0], [-6.135, 10.627, 0.0], [0.0, 0.0, 23.518]], "sites_fractional": [["Mo", 0.1847, 0.7024, 0.0619], ["Te", 0.8497, 0.3694, 0.9855], ["Te", 0.8501, 0.369, 0.1389], ["Mo", 0.3499, 0.0352, 0.0614], ["Te", 0.0175, 0.7005, 0.9858], ["Te", 0.0193, 0.7043, 0.1384], ["Mo", 0.1825, 0.2025, 0.0606], ["Te", 0.8494, 0.8676, 0.9851], ["Te", 0.8497, 0.8677, 0.1385], ["Mo", 0.3491, 0.5354, 0.0608], ["Te", 0.0128, 0.1997, 0.9857], ["Te", 0.0163, 0.2015, 0.1381], ["Mo", 0.5171, 0.8713, 0.0609], ["Te", 0.1825, 0.5344, 0.9848], ["Te", 0.1832, 0.5348, 0.1381], ["Mo", 0.5203, 0.3692, 0.0623], ["Te", 0.183, 0.0345, 0.9845], ["Te", 0.1825, 0.0376, 0.1366], ["Mo", 0.6847, 0.7012, 0.0615], ["Te", 0.355, 0.3701, 0.9864], ["Te", 0.3516, 0.3699, 0.1359], ["Mo", 0.8485, 0.0335, 0.0624], ["Te", 0.518, 0.7019, 0.9852], ["Te", 0.5152, 0.7034, 0.1346], ["Mo", 0.6841, 0.2017, 0.0623], ["Te", 0.3492, 0.8684, 0.9848], ["Te", 0.3508, 0.8696, 0.1383], ["Mo", 0.851, 0.5363, 0.063], ["Te", 0.5179, 0.2016, 0.9857], ["Te", 0.5169, 0.2009, 0.1383], ["Mo", 0.0162, 0.8683, 0.0613], ["Te", 0.6854, 0.5351, 0.9857], ["Te", 0.6841, 0.5361, 0.1394], ["Mo", 0.016, 0.3684, 0.0618], ["Te", 0.6843, 0.0359, 0.985], ["Te", 0.6826, 0.0346, 0.139], ["N", 0.8833, 0.6268, 0.3583], ["O", 0.9978, 0.0551, 0.2811], ["Zr", 0.8643, 0.5354, 0.4327], ["Zr", 0.6759, 0.6703, 0.4465], ["O", 0.3951, 0.8056, 0.6538], ["O", 0.1511, 0.4688, 0.5313], ["Zr", 0.6403, 0.3423, 0.734], ["O", 0.7053, 0.2415, 0.77], ["Zr", 0.136, 0.6663, 0.4926], ["Zr", 0.3618, 0.9692, 0.3313], ["N", 0.8683, 0.8524, 0.7546], ["Zr", 0.6905, 0.078, 0.5888], ["Zr", 0.2904, 0.8818, 0.6063], ["O", 0.8821, 0.9583, 0.4159], ["O", 0.5902, 0.668, 0.809], ["O", 0.5624, 0.1579, 0.3574], ["O", 0.1887, 0.9516, 0.7892], ["Zr", 0.1047, 0.2051, 0.6848], ["O", 0.1613, 0.1592, 0.7658], ["O", 0.9356, 0.7335, 0.8568], ["Zr", 0.775, 0.8674, 0.5626], ["N", 0.1139, 0.0252, 0.6729], ["O", 0.5214, 0.8392, 0.8681], ["O", 0.1563, 0.6311, 0.6971], ["Zr", 0.2037, 0.7977, 0.7606], ["Zr", 0.4866, 0.1869, 0.6103], ["O", 0.7033, 0.4602, 0.5515], ["O", 0.3612, 0.6098, 0.7251], ["N", 0.1697, 0.0716, 0.4853], ["O", 0.4933, 0.2036, 0.5173], ["Zr", 0.0126, 0.2787, 0.552], ["O", 0.6705, 0.7239, 0.6903], ["O", 0.8328, 0.3795, 0.3823], ["O", 0.4963, 0.3608, 0.5967], ["O", 0.8318, 0.0531, 0.5344], ["Zr", 0.1672, 0.1023, 0.3072], ["O", 0.3751, 0.9737, 0.4193], ["O", 0.1883, 0.7028, 0.5779], ["Zr", 0.8572, 0.237, 0.7453], ["Zr", 0.7138, 0.6146, 0.3048], ["N", 0.9401, 0.5663, 0.5189], ["O", 0.0768, 0.1667, 0.5926], ["Zr", 0.7596, 0.0115, 0.4513], ["Zr", 0.947, 0.5474, 0.6814], ["Zr", 0.3022, 0.4303, 0.3404], ["Zr", 0.1999, 0.6178, 0.364], ["O", 0.357, 0.1437, 0.3231], ["O", 0.6978, 0.072, 0.6897], ["O", 0.2973, 0.4375, 0.4275], ["N", 0.3004, 0.0587, 0.5833], ["O", 0.6121, 0.0041, 0.5066], ["O", 0.7556, 0.5096, 0.7924], ["O", 0.6619, 0.4191, 0.3095], ["Zr", 0.4916, 0.7037, 0.6579], ["N", 0.9899, 0.4692, 0.6184], ["O", 0.1692, 0.3804, 0.64], ["O", 0.6639, 0.2265, 0.5839], ["O", 0.7708, 0.2489, 0.2764], ["Zr", 0.1154, 0.0236, 0.5793], ["O", 0.1902, 0.9388, 0.2694], ["Zr", 0.5425, 0.7855, 0.3252], ["O", 0.5156, 0.5496, 0.4891], ["O", 0.7264, 0.9539, 0.3062], ["O", 0.8125, 0.1527, 0.3936], ["N", 0.4908, 0.9284, 0.303], ["O", 0.6519, 0.8853, 0.6176], ["Zr", 0.6671, 0.536, 0.6256], ["Zr", 0.9751, 0.837, 0.6819], ["O", 0.3168, 0.3539, 0.5297], ["Zr", 0.8648, 0.9215, 0.3287], ["Zr", 0.8325, 0.3914, 0.5662], ["O", 0.5774, 0.8508, 0.7308], ["Zr", 0.2163, 0.2496, 0.4544], ["O", 0.8695, 0.6509, 0.6391], ["O", 0.4659, 0.4308, 0.3391], ["O", 0.2041, 0.7828, 0.3412], ["O", 0.2962, 0.2676, 0.6751], ["Zr", 0.2726, 0.0973, 0.7213], ["Zr", 0.8301, 0.4296, 0.2991], ["O", 0.0472, 0.2461, 0.468], ["O", 0.0605, 0.9283, 0.359], ["Zr", 0.4716, 0.7341, 0.7989], ["Zr", 0.4525, 0.8816, 0.4599], ["Zr", 0.9739, 0.3452, 0.4151], ["Zr", 0.0248, 0.9055, 0.4462], ["Zr", 0.926, 0.7125, 0.5482], ["Zr", 0.0052, 0.8954, 0.8166], ["N", 0.1327, 0.6406, 0.8135], ["N", 0.9999, 0.7151, 0.7418], ["O", 0.6157, 0.4937, 0.7118], ["O", 0.5921, 0.9061, 0.4025], ["Zr", 0.1703, 0.5243, 0.7624], ["Zr", 0.3484, 0.4039, 0.6134], ["Zr", 0.7103, 0.6519, 0.7623], ["O", 0.1863, 0.2153, 0.3716], ["O", 0.6809, 0.8196, 0.4863], ["N", 0.1016, 0.8113, 0.4829], ["O", 0.4963, 0.0208, 0.6208], ["O", 0.8837, 0.1889, 0.819], ["N", 0.3617, 0.6216, 0.3311], ["O", 0.0778, 0.8378, 0.6049], ["Zr", 0.7676, 0.9277, 0.7004], ["O", 0.3069, 0.5746, 0.8319], ["Zr", 0.0498, 0.1903, 0.8212], ["Zr", 0.3389, 0.5506, 0.4994], ["O", 0.3923, 0.86, 0.7749], ["Zr", 0.3318, 0.0563, 0.4907], ["O", 0.2881, 0.9323, 0.6926], ["O", 0.737, 0.6873, 0.5665], ["O", 0.7517, 0.4098, 0.6639], ["O", 0.95, 0.9022, 0.5317], ["N", 0.1823, 0.3212, 0.8741], ["O", 0.511, 0.5524, 0.6352], ["O", 0.3595, 0.9115, 0.5246], ["Zr", 0.4976, 0.9656, 0.7046], ["O", 0.0484, 0.5656, 0.2942], ["O", 0.8714, 0.7853, 0.2818], ["O", 0.8753, 0.9071, 0.6385], ["O", 0.085, 0.3309, 0.7517], ["O", 0.6004, 0.6829, 0.2635], ["N", 0.6782, 0.7188, 0.3649], ["N", 0.3194, 0.6915, 0.4554], ["Zr", 0.5069, 0.296, 0.3618], ["Zr", 0.9456, 0.5974, 0.8135], ["N", 0.05, 0.5439, 0.4239], ["O", 0.89, 0.3191, 0.5007], ["O", 0.92, 0.1071, 0.7158], ["Zr", 0.6751, 0.0976, 0.3259], ["N", 0.4754, 0.1868, 0.7032], ["O", 0.4021, 0.2617, 0.437], ["O", 0.9455, 0.4444, 0.7519], ["O", 0.2407, 0.291, 0.2708], ["O", 0.1147, 0.412, 0.3556], ["O", 0.0036, 0.0286, 0.8609], ["O", 0.8665, 0.2252, 0.6061], ["O", 0.8519, 0.7067, 0.4633], ["Zr", 0.1906, 0.5589, 0.6181], ["Zr", 0.0112, 0.7358, 0.3027], ["O", 0.6552, 0.4572, 0.4352], ["Zr", 0.5287, 0.3838, 0.5025], ["O", 0.8644, 0.5851, 0.2516], ["N", 0.3669, 0.5984, 0.5865], ["H", 0.2137, 0.9485, 0.2297], ["H", 0.5811, 0.6793, 0.2234], ["H", 0.2769, 0.3156, 0.2331], ["H", 0.081, 0.5594, 0.2575], ["H", 0.2705, 0.5939, 0.864], ["H", 0.227, 0.2802, 0.8934], ["H", 0.2505, 0.4082, 0.8619], ["H", 0.4942, 0.899, 0.8759]]}, "structure_after_r2scan": {"lattice_angstrom": [[12.271, 0.0, 0.0], [-6.135, 10.627, 0.0], [0.0, 0.0, 23.518]], "sites_fractional": [["Mo", 0.1974, 0.7557, 0.0636], ["Te", 0.8644, 0.4228, 0.9871], ["Te", 0.8639, 0.4202, 0.1399], ["Mo", 0.3632, 0.0899, 0.0638], ["Te", 0.0304, 0.7563, 0.9878], ["Te", 0.0311, 0.756, 0.1402], ["Mo", 0.1966, 0.2565, 0.0642], ["Te", 0.8609, 0.9197, 0.9878], ["Te", 0.8629, 0.9223, 0.1417], ["Mo", 0.3634, 0.5913, 0.0649], ["Te", 0.0292, 0.2535, 0.9877], ["Te", 0.029, 0.255, 0.141], ["Mo", 0.5316, 0.9253, 0.063], ["Te", 0.1981, 0.5893, 0.9873], ["Te", 0.1954, 0.5889, 0.141], ["Mo", 0.5343, 0.4227, 0.0649], ["Te", 0.1964, 0.0902, 0.9875], ["Te", 0.1966, 0.0906, 0.1402], ["Mo", 0.6971, 0.7541, 0.0654], ["Te", 0.3674, 0.4254, 0.9897], ["Te", 0.3666, 0.4248, 0.1396], ["Mo", 0.8618, 0.0876, 0.0642], ["Te", 0.5315, 0.755, 0.9884], ["Te", 0.5303, 0.7604, 0.1397], ["Mo", 0.6972, 0.2537, 0.0635], ["Te", 0.3634, 0.9234, 0.9868], ["Te", 0.364, 0.9233, 0.1397], ["Mo", 0.8641, 0.5887, 0.0645], ["Te", 0.5308, 0.256, 0.9875], ["Te", 0.5314, 0.254, 0.141], ["Mo", 0.0295, 0.9232, 0.0643], ["Te", 0.6979, 0.5892, 0.9877], ["Te", 0.6992, 0.5883, 0.1415], ["Mo", 0.0311, 0.4218, 0.0635], ["Te", 0.6979, 0.0889, 0.9859], ["Te", 0.6967, 0.0886, 0.1411], ["N", 0.8829, 0.6253, 0.3582], ["O", 0.9945, 0.0489, 0.2809], ["Zr", 0.8696, 0.5324, 0.4314], ["Zr", 0.6656, 0.6459, 0.438], ["O", 0.3863, 0.7817, 0.652], ["O", 0.1537, 0.4672, 0.5317], ["Zr", 0.6421, 0.3252, 0.7355], ["O", 0.7064, 0.2187, 0.7681], ["Zr", 0.1338, 0.6515, 0.4936], ["Zr", 0.3587, 0.9626, 0.329], ["N", 0.8716, 0.8521, 0.751], ["Zr", 0.6844, 0.0579, 0.5881], ["Zr", 0.284, 0.8701, 0.6039], ["O", 0.8773, 0.947, 0.4135], ["O", 0.5947, 0.6596, 0.8108], ["O", 0.558, 0.1483, 0.3547], ["O", 0.1863, 0.9374, 0.7886], ["Zr", 0.0928, 0.1838, 0.6836], ["O", 0.1382, 0.1234, 0.7662], ["O", 0.8982, 0.72, 0.843], ["Zr", 0.7638, 0.8441, 0.5591], ["N", 0.1095, 0.0095, 0.6704], ["O", 0.5351, 0.8486, 0.8622], ["O", 0.1528, 0.6144, 0.6993], ["Zr", 0.1998, 0.7845, 0.7601], ["Zr", 0.4852, 0.1728, 0.6089], ["O", 0.6993, 0.4443, 0.5527], ["O", 0.3559, 0.5943, 0.7289], ["N", 0.1633, 0.0522, 0.4828], ["O", 0.4951, 0.1934, 0.5167], ["Zr", 0.0178, 0.2772, 0.5561], ["O", 0.6761, 0.7099, 0.6929], ["O", 0.8288, 0.3715, 0.3832], ["O", 0.4914, 0.3476, 0.5967], ["O", 0.8141, 0.0268, 0.5327], ["Zr", 0.1635, 0.0941, 0.3057], ["O", 0.3712, 0.9658, 0.4168], ["O", 0.181, 0.6877, 0.5797], ["Zr", 0.8709, 0.2356, 0.7536], ["Zr", 0.7155, 0.6103, 0.2956], ["N", 0.9357, 0.5492, 0.5204], ["O", 0.068, 0.148, 0.5923], ["Zr", 0.7478, 0.9885, 0.4501], ["Zr", 0.9459, 0.5308, 0.6809], ["Zr", 0.2922, 0.4166, 0.3405], ["Zr", 0.1929, 0.6056, 0.363], ["O", 0.354, 0.1367, 0.3219], ["O", 0.6807, 0.0402, 0.6799], ["O", 0.292, 0.4233, 0.4279], ["N", 0.2978, 0.0497, 0.5812], ["O", 0.5966, 0.9781, 0.5057], ["O", 0.7518, 0.4801, 0.7981], ["O", 0.6596, 0.4152, 0.3085], ["Zr", 0.4919, 0.6835, 0.6593], ["N", 0.9897, 0.4507, 0.6187], ["O", 0.1578, 0.3603, 0.6353], ["O", 0.6597, 0.2068, 0.5825], ["O", 0.7699, 0.243, 0.277], ["Zr", 0.1079, 0.0078, 0.5764], ["O", 0.1891, 0.9326, 0.2678], ["Zr", 0.5365, 0.7758, 0.3213], ["O", 0.5113, 0.5354, 0.4879], ["O", 0.7221, 0.9453, 0.3036], ["O", 0.8038, 0.1386, 0.3951], ["N", 0.4874, 0.9191, 0.3015], ["O", 0.639, 0.8528, 0.6151], ["Zr", 0.6612, 0.519, 0.6294], ["Zr", 0.966, 0.8207, 0.679], ["O", 0.3096, 0.3376, 0.53], ["Zr", 0.8597, 0.9117, 0.3267], ["Zr", 0.8282, 0.3746, 0.5673], ["O", 0.5718, 0.8301, 0.729], ["Zr", 0.2096, 0.2344, 0.4547], ["O", 0.869, 0.6334, 0.638], ["O", 0.455, 0.4152, 0.3399], ["O", 0.2005, 0.7732, 0.34], ["O", 0.2845, 0.2522, 0.6795], ["Zr", 0.2677, 0.0815, 0.7193], ["Zr", 0.8268, 0.4217, 0.2999], ["O", 0.048, 0.2394, 0.4712], ["O", 0.0539, 0.9145, 0.3562], ["Zr", 0.4741, 0.7236, 0.8002], ["Zr", 0.4429, 0.8678, 0.4574], ["Zr", 0.9669, 0.3301, 0.417], ["Zr", 0.0145, 0.8856, 0.4438], ["Zr", 0.9145, 0.6911, 0.5478], ["Zr", 0.0051, 0.8976, 0.8129], ["N", 0.1277, 0.633, 0.8154], ["N", 0.9917, 0.6994, 0.7396], ["O", 0.6369, 0.4896, 0.7165], ["O", 0.583, 0.8871, 0.4004], ["Zr", 0.1736, 0.5153, 0.7657], ["Zr", 0.3418, 0.3854, 0.6146], ["Zr", 0.7232, 0.646, 0.769], ["O", 0.1792, 0.2023, 0.3715], ["O", 0.6765, 0.7961, 0.4816], ["N", 0.0809, 0.7802, 0.4765], ["O", 0.4831, 0.0002, 0.617], ["O", 0.9088, 0.2019, 0.8281], ["N", 0.3565, 0.6103, 0.3309], ["O", 0.0725, 0.8251, 0.6018], ["Zr", 0.762, 0.9128, 0.6971], ["O", 0.3051, 0.5752, 0.8376], ["Zr", 0.0675, 0.1894, 0.8265], ["Zr", 0.3376, 0.537, 0.4989], ["O", 0.3861, 0.8406, 0.7728], ["Zr", 0.3324, 0.0514, 0.4881], ["O", 0.2838, 0.9175, 0.691], ["O", 0.7257, 0.6665, 0.5719], ["O", 0.7512, 0.3918, 0.6643], ["O", 0.9421, 0.8832, 0.5294], ["N", 0.2261, 0.3165, 0.8685], ["O", 0.4988, 0.5223, 0.6491], ["O", 0.3375, 0.8895, 0.52], ["Zr", 0.4879, 0.9414, 0.7008], ["O", 0.0432, 0.5548, 0.2938], ["O", 0.8713, 0.7812, 0.2762], ["O", 0.8711, 0.8974, 0.6351], ["O", 0.0932, 0.3224, 0.753], ["O", 0.5856, 0.6655, 0.2589], ["N", 0.6806, 0.7132, 0.3579], ["N", 0.3142, 0.6759, 0.4546], ["Zr", 0.5049, 0.2889, 0.3617], ["Zr", 0.939, 0.5872, 0.8135], ["N", 0.0464, 0.5299, 0.4245], ["O", 0.8907, 0.3084, 0.5019], ["O", 0.9093, 0.0991, 0.7169], ["Zr", 0.6733, 0.0895, 0.3254], ["N", 0.4731, 0.1753, 0.7021], ["O", 0.3977, 0.2467, 0.4377], ["O", 0.9478, 0.4345, 0.7546], ["O", 0.237, 0.283, 0.2691], ["O", 0.1087, 0.3993, 0.3564], ["O", 0.0073, 0.0229, 0.8644], ["O", 0.8622, 0.2064, 0.604], ["O", 0.836, 0.6866, 0.4649], ["Zr", 0.1943, 0.551, 0.6194], ["Zr", 0.0112, 0.7324, 0.3023], ["O", 0.6497, 0.4468, 0.434], ["Zr", 0.5279, 0.3729, 0.5028], ["O", 0.8606, 0.5784, 0.2519], ["N", 0.367, 0.5761, 0.5892], ["H", 0.2135, 0.9415, 0.2282], ["H", 0.5265, 0.6213, 0.2288], ["H", 0.2925, 0.3123, 0.2365], ["H", 0.0742, 0.5477, 0.2569], ["H", 0.2662, 0.6021, 0.8659], ["H", 0.2825, 0.2839, 0.883], ["H", 0.277, 0.4117, 0.8667], ["H", 0.5178, 0.9167, 0.8646]]}, "definitions": "The barrier for holes is the channel's valence edge less the insulator's, and that for electrons is the insulator's conduction edge less the channel's. By our own rule, the glass's valence edge passes over one filled level for every 20 anions, which in oxides usually puts it 0.2 to 0.7 eV under the highest, and with nitrogen can put it further. Its conduction edge passes over up to as many empty levels that are spread over fewer than ten atoms.", "run_times": ["r²SCAN and HSE06 on the channel in our DFT code, 2 runs (3 to 12 atoms): 17 to 235 s each on 16 vCPUs (AMD EPYC, Intel Xeon).", "melt, quench and vibrations of the glass with PET-MAD, 6 runs (101 atoms): 2,112 to 2,162 s each on 4 vCPUs (AMD EPYC).", "r²SCAN relaxation of the glass in our DFT code, 6 runs (101 atoms): 88 to 740 s each on 16 vCPUs (AMD EPYC).", "levels of the glass in our DFT code, once with HSE06 and twice with dielectric-dependent PBE0, 6 runs (101 atoms): 194 to 850 s each on 16 vCPUs (AMD EPYC, Intel Xeon).", "melt and quench of the film with PET-MAD, 16 runs (150 atoms): 984 to 2,582 s each on 4 vCPUs (AMD EPYC, Intel Xeon).", "relaxation of the sheet on the film with PET-MAD and D3, 16 runs (186 atoms): 273 to 672 s each on 4 vCPUs (AMD EPYC, Intel Xeon).", "r²SCAN+rVV10 relaxation of the stack in our DFT code, 16 runs (186 atoms): 106 to 257 s each on 16 vCPUs (AMD EPYC, Intel Xeon)."]}